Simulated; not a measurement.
{"formula": "Ag8Si", "space_group": "I4/mmm", "property": "electric field gradients and quadrupole couplings", "method": {"name": "r²SCAN", "program": "dft", "known_error": "In our tests on 74 crystals, 83 quadrupole couplings of various elements lay typically 10% from the measured ones, and within 25% four times in five, though small ones can be far off."}, "notes": ["The gradients are for atoms at rest. Vzz is the tensor's principal value of largest size. A site's number counts its element's sites in the structure's order."], "caution": "Some of these results are doubtful; see the notes after them.", "values": {"sites": {"Ag1": {"Vzz_1e21_V_per_m2": -0.9, "asymmetry": 0.5, "Vzz_axis": "at right angles to c"}, "Ag2": {"Vzz_1e21_V_per_m2": -0.72, "asymmetry": 0.21, "Vzz_axis": "along c"}, "Si": {"Vzz_1e21_V_per_m2": -0.11, "asymmetry": 0.0}}}, "structure": {"cell": {"a": 8.648, "c": 4.088}, "sites": [["Ag", "8h", 0.336, 0.336, 0], ["Ag", "8i", 0.331, 0, 0], ["Si", "2a", 0, 0, 0]], "relaxed_in": "r²SCAN", "starting_structure": "a calculated one from the Alexandria database"}, "ground_state": {"method": "r²SCAN", "program": "dft", "energy_above_hull_meV_per_atom": 99, "magnetic_order": "none"}, "notes_on_the_results": {"notes": ["At Ag1, a coarser mesh of k-points changes the gradient by 6%.", "At Ag2, a coarser mesh of k-points changes the gradient by 12%.", "By Löwdin's projections, Ag1's d orbitals hold 9.85 electrons, and dxy + dx²−y² − (dxz + dyz)/2 − dz² is −0.02, with z along the axis of Vzz; Ag2's d orbitals hold 9.86 electrons, and dxy + dx²−y² − (dxz + dyz)/2 − dz² is −0.01, with z along the axis of Vzz. These counts move charge from anions to cations, so they compare only between sites with like neighbours, and to about 0.03 electron. A positive imbalance makes Vzz more positive, but uneven p orbitals, which aren't counted, often outweigh it.", "At Si, a coarser mesh of k-points may change the gradient by up to a quarter, or by 0.04 × 10²¹ V/m² where it is small."]}, "run_times": {"this_property": ["r²SCAN single point with electric field gradients (9 atoms, 2,560 k-points): 17 s on 16 vCPUs (Intel Xeon).", "r²SCAN single point with electric field gradients (9 atoms, 1,296 k-points): 35 s on 4 vCPUs (Intel Xeon).", "r²SCAN single point (9 atoms, 648 k-points): 37 s on 4 vCPUs (Intel Xeon).", "Together these used 9.3 vCPU-minutes."]}}